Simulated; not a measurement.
{"formula": "Sr4Bi6O19", "space_group": "I23", "property": "infrared spectrum", "method": {"name": "r²SCAN, from the harmonic vibrations at Γ and the Born charges", "program": "dft", "known_error": "In our tests of r²SCAN on 200 measured infrared and Raman lines of 41 crystals, half of the frequencies were within 1.6% and nine in ten within 7%, soft ones worst, but no intensity was compared with a measurement."}, "notes": ["By symmetry, the optical modes are 6A + 6E, seen in Raman spectra alone; and 22T, seen in both Raman and infrared spectra.", "Only a few kinds of bond are examined in naming a mode's motion, so it may also stretch others.", "The lines are at their harmonic, transverse frequencies. Stability away from Γ wasn't calculated. Intensities are areas, averaged over directions and for a mole of the formula as it's written. A relative one has the largest as 100, and is null where symmetry forbids the line. Only the main shares of the kinetic energy are given.", "The values leave out spin–orbit coupling."], "values": {"infrared_active_lines": 22, "strongest_line_cm-1": 460, "its_intensity_km_per_mol": 5122, "total_intensity_km_per_mol": 19912, "highest_polar_longitudinal_frequency_cm-1": 653, "lines": [{"frequency_cm-1": 57, "symmetry": "T", "relative_intensity": 0, "raman_active": true, "kinetic_energy": "Sr 42%, Bi 36%, O 22%"}, {"frequency_cm-1": 77, "symmetry": "T", "relative_intensity": 0, "raman_active": true, "kinetic_energy": "Bi 59%, Sr 26%"}, {"frequency_cm-1": 79, "symmetry": "T", "relative_intensity": 3, "raman_active": true, "kinetic_energy": "Sr 67%, Bi 27%"}, {"frequency_cm-1": 94, "symmetry": "A", "relative_intensity": null, "raman_active": true, "kinetic_energy": "O 93%"}, {"frequency_cm-1": 104, "symmetry": "T", "relative_intensity": 2, "raman_active": true, "kinetic_energy": "Sr 47%, Bi 44%"}, {"frequency_cm-1": 110, "symmetry": "E", "relative_intensity": null, "raman_active": true, "kinetic_energy": "Sr 98%"}, {"frequency_cm-1": 115, "symmetry": "T", "relative_intensity": 3, "raman_active": true, "kinetic_energy": "Bi 45%, Sr 42%"}, {"frequency_cm-1": 126, "symmetry": "T", "relative_intensity": 22, "raman_active": true, "kinetic_energy": "Bi 65%, O 25%"}, {"frequency_cm-1": 144, "symmetry": "T", "relative_intensity": 0, "raman_active": true, "kinetic_energy": "Bi 57%, Sr 27%, O 16%"}, {"frequency_cm-1": 147, "symmetry": "A", "relative_intensity": null, "raman_active": true, "kinetic_energy": "Bi 80%"}, {"frequency_cm-1": 154, "symmetry": "T", "relative_intensity": 0, "raman_active": true, "kinetic_energy": "O 76%"}, {"frequency_cm-1": 182, "symmetry": "A", "relative_intensity": null, "raman_active": true, "kinetic_energy": "Sr 82%"}, {"frequency_cm-1": 208, "symmetry": "E", "relative_intensity": null, "raman_active": true, "kinetic_energy": "Bi 93%"}, {"frequency_cm-1": 214, "symmetry": "T", "relative_intensity": 0, "raman_active": true, "kinetic_energy": "O 94%"}, {"frequency_cm-1": 230, "symmetry": "T", "relative_intensity": 19, "raman_active": true, "kinetic_energy": "O 90%"}, {"frequency_cm-1": 271, "symmetry": "T", "relative_intensity": 68, "raman_active": true, "kinetic_energy": "O 74%, Bi 25%"}, {"frequency_cm-1": 282, "symmetry": "E", "relative_intensity": null, "raman_active": true, "kinetic_energy": "O 100%"}, {"frequency_cm-1": 297, "symmetry": "T", "relative_intensity": 0, "raman_active": true, "kinetic_energy": "O 97%"}, {"frequency_cm-1": 341, "symmetry": "T", "relative_intensity": 42, "raman_active": true, "kinetic_energy": "O 94%"}, {"frequency_cm-1": 396, "symmetry": "T", "relative_intensity": 2, "raman_active": true, "kinetic_energy": "O 93%", "motion": "stretches Bi–O"}, {"frequency_cm-1": 398, "symmetry": "T", "relative_intensity": 12, "raman_active": true, "kinetic_energy": "O 94%", "motion": "stretches Bi–O"}, {"frequency_cm-1": 400, "symmetry": "A", "relative_intensity": null, "raman_active": true, "kinetic_energy": "O 92%", "motion": "stretches Bi–O"}, {"frequency_cm-1": 415, "symmetry": "T", "relative_intensity": 2, "raman_active": true, "kinetic_energy": "O 94%", "motion": "stretches Bi–O"}, {"frequency_cm-1": 437, "symmetry": "E", "relative_intensity": null, "raman_active": true, "kinetic_energy": "O 98%"}, {"frequency_cm-1": 460, "symmetry": "T", "relative_intensity": 100, "raman_active": true, "kinetic_energy": "O 90%", "motion": "stretches Bi–O"}, {"frequency_cm-1": 474, "symmetry": "A", "relative_intensity": null, "raman_active": true, "kinetic_energy": "O 100%", "motion": "stretches Bi–O"}, {"frequency_cm-1": 478, "symmetry": "T", "relative_intensity": 26, "raman_active": true, "kinetic_energy": "O 95%", "motion": "stretches Bi–O"}, {"frequency_cm-1": 498, "symmetry": "T", "relative_intensity": 10, "raman_active": true, "kinetic_energy": "O 95%", "motion": "stretches Bi–O"}, {"frequency_cm-1": 516, "symmetry": "E", "relative_intensity": null, "raman_active": true, "kinetic_energy": "O 99%", "motion": "stretches Bi–O"}, {"frequency_cm-1": 539, "symmetry": "A", "relative_intensity": null, "raman_active": true, "kinetic_energy": "O 98%", "motion": "stretches Bi–O"}, {"frequency_cm-1": 561, "symmetry": "T", "relative_intensity": 73, "raman_active": true, "kinetic_energy": "O 99%", "motion": "stretches Bi–O"}, {"frequency_cm-1": 593, "symmetry": "T", "relative_intensity": 0, "raman_active": true, "kinetic_energy": "O 96%", "motion": "stretches Bi–O"}, {"frequency_cm-1": 649, "symmetry": "T", "relative_intensity": 3, "raman_active": true, "kinetic_energy": "O 98%", "motion": "stretches Bi–O"}, {"frequency_cm-1": 657, "symmetry": "E", "relative_intensity": null, "raman_active": true, "kinetic_energy": "O 98%", "motion": "stretches Bi–O"}]}, "structure": {"cell": {"a": 9.717}, "sites": [["Sr", "8c", 0.1433, 0.1433, 0.1433], ["Bi", "12e", 0.1665, 0.5, 0], ["O", "2a", 0, 0, 0], ["O", "12d", 0.3574, 0, 0], ["O", "24f", 0.0087, 0.2845, 0.6783]], "relaxed_in": "r²SCAN", "starting_structure": "a calculated one from the Alexandria database"}, "ground_state": {"method": "r²SCAN", "program": "dft", "energy_above_hull_meV_per_atom": 66, "magnetic_order": "none"}, "notes_on_the_results": {"notes": ["The Born charges, as means over directions and each element's atoms, are 2.56 for Sr, 4.84 for Bi and −2.07 for O. A line's dipole needn't follow from the mean Born charges, since their principal values run from 3.64 to 5.44 for Bi and from −3.43 to −1.21 for O. A flat surface's strongest phonon polariton, at which the permittivity is −1, lies at 605 cm⁻¹, and most of its motion is that of lines of higher frequency than the one at 460 cm⁻¹.", "The remaining notes are on the crystal's structure and ground state.", "At its size, the gap in r²SCAN is typically 20 to 40% too narrow, by our tests, and can be under half the real one."]}, "run_times": {"this_property": ["r²SCAN DFPT Γ-point phonons, permittivity and Born charges with their ground state (29 atoms, 5×5×5 k-mesh, further k-points of its own for the field's response): 4.5 min on 16 vCPUs (AMD EPYC)."]}}